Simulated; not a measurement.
{"formula": "Ba3Cr2ZrO9", "space_group": "C2", "property": "magnetic ground state among collinear orders", "method": {"name": "r²SCAN+U (U = 1 eV on Cr)", "program": "dft", "known_error": "On oxides and halides with a U in our tests, it told rightly whether a magnet has a net moment or is an antiferromagnet in 158 of 184, missed measured ordered moments by 0.3 μB on average, and gave an order to 10 of 11 that really have none. Its competing phases and elements may have used any of our builds. Put on one zero, their energies agreed within 0.13 meV per atom in nine of ten, but about one magnetic run in fifty ended in another state."}, "notes": ["The moments are spins alone, and a site's is that within a sphere whose radius is about 0.4 of its atom's shortest bond.", "A label such as O1 counts that element's sites, in the structure's order.", "With a U, an order of the d orbitals can distort a crystal far more than it really does."], "caution": "Some of these results are doubtful; see the notes after them.", "structure": {"cell": {"a": 9.778, "b": 5.708, "c": 6.96, "beta": 90.84}, "sites": [["Ba", "2a", 0, 0, 0], ["Ba", "4c", 0.1672, 0.4998, 0.6738], ["Cr", "4c", 0.1652, 0.4937, 0.1616], ["Zr", "2b", 0, 0.9998, 0.5], ["O", "2a", 0, 0.5063, 0], ["O", "4c", 0.0844, 0.2565, 0.3252], ["O", "4c", 0.0855, 0.7391, 0.3239], ["O", "4c", 0.177, 0.0025, 0.676], ["O", "4c", 0.2454, 0.2657, 0.0071]], "relaxed_in": "r²SCAN+U (U = 1 eV on Cr)", "starting_structure": "a calculated one from the Alexandria database"}, "values": {"magnetic_order": "antiferromagnetic", "kind_of_order_is_decided_in_this_method": true, "net_moment_μB_per_formula_unit": 0.0, "site_moments_μB": {"Cr": [1.69, -1.69], "O1": [0.07, -0.07], "O5": [0.03, -0.03]}, "list_of_orders": [{"order": "the ground state's order (spins opposed in none of the Cr–Cr pairs at 3.91 Å, all at 4.01 Å, none at 5.71 Å and 1/3 at 5.74 Å)", "energy_meV_per_magnetic_atom": -10.6}, {"order": "spins opposed in none of the Cr–Cr pairs at 3.91 Å, half at 4.01 Å, all at 5.71 Å and 2/3 at 5.74 Å", "energy_meV_per_magnetic_atom": -6.2}, {"order": "spins opposed in none of the Cr–Cr pairs at 3.91 Å, all at 4.01 Å, none at 5.71 Å and 2/3 at 5.74 Å", "energy_meV_per_magnetic_atom": -4.8}, {"order": "spins opposed in none of the Cr–Cr pairs at 3.91 Å, none at 4.01 Å, none at 5.71 Å and all at 5.74 Å", "energy_meV_per_magnetic_atom": 0.0}, {"order": "parallel spins", "energy_meV_per_magnetic_atom": 0}, {"order": "spins opposed in all of the Cr–Cr pairs at 3.91 Å, all at 4.01 Å, none at 5.71 Å and none at 5.74 Å", "energy_meV_per_magnetic_atom": 14.4}]}, "ground_state": {"method": "r²SCAN+U", "program": "dft", "energy_above_hull_meV_per_atom": 67}, "notes_on_the_results": {"notes": ["By their coarse meshes of k-points, the list's energies can be several meV off.", "The crystal's relaxation began in space group P-3m1 with 15 atoms in the primitive cell, and didn't keep that symmetry.", "Spins are parallel out to 3.91 Å, and opposed in all of the Cr–Cr pairs at 4.01 Å and in all at 5.66 Å. The pairs that O bridges at over 140° are Cr–O–Cr at 3.91 Å (176°), all parallel; and Cr–O–Cr at 4.01 Å (178°), all opposed.", "This is the lowest state found from 15 collinear starts. The list's distances and energies, per Cr, are from rougher runs with fewer k-points, on the structure relaxed from parallel spins. With the two compared states relaxed and with the full k-points, this state lies 11.2 meV per Cr below parallel spins. The list leaves out further states, from +5.9 up.", "The electrons with a U may settle in several states, and this is the lowest that a search found in this cell. The orbitals with a U have less symmetry than the starting structure, and the atoms were free to follow. A run that starts from free atoms' orbitals, with high parallel spins, ends instead in a metal. That lies 3 meV per atom above the lowest state that a search of the orbitals finds, with both on a starting guess that a learned potential had relaxed and DFT hadn't.", "In our tests on oxides of tetravalent or pentavalent Cr, so narrow a gap in r²SCAN with a U was typically a quarter of HSE06's. So it may be several times too narrow, though the only one that we could set against measurement was too wide."]}}